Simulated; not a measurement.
{"formula": "BaSr3Ca8", "space_group": "Cm", "property": "Bader charges", "method": {"name": "r²SCAN, with Bader's analysis of the density", "program": "our DFT code", "known_error": "In our tests on over 100 crystals, our DFT code's and VASP's mean charges of an element differed by 0.01 e in the median, and by about 0.3 e at most, in perchlorates, where our DFT code's match a calculation with all the electrons."}, "notes": ["Sites are numbered by element in the order of the structure's list, and are given only where an element's atoms differ by 0.05 e or more.", "A Bader charge is not an oxidation state: in a salt it's usually smaller, and in an alloy it also counts how the atoms share the space.", "Our own script averages the atoms' charges, and gives any maximum of the density on a bond between two like atoms of a non-metal or metalloid to those atoms.", "Electrons between the atoms, as in an electride, count as an atom's unless the density has a maximum there."], "caution": "The crystal's structure or ground state is in some doubt; see the notes after the results.", "values": {"mean_charges_e": {"Ba": 0.51, "Sr": 0.71, "Ca": -0.28}, "charges_of_unlike_sites_e": {"Sr1": 0.79, "Sr2": 0.68, "Sr3": 0.66, "Ca1": -0.4, "Ca2": -0.4, "Ca3": -0.19, "Ca4": -0.22, "Ca5": -0.46, "Ca6": -0.49, "Ca7": -0.02, "Ca8": -0.09}, "mean_basin_volumes_Å3": {"Ba": 45.6, "Sr": 36.7, "Ca": 51.6}, "electrons_outside_the_atoms_per_formula_unit": 0.36}, "structure": {"cell": {"a": 17.734, "b": 4.084, "c": 16.334, "beta": 103.27}, "sites": [["Ba", "2a", 0, 0, 0], ["Sr", "2a", 0.0053, 0, 0.75], ["Sr", "2a", 0.3419, 0, 0.336], ["Sr", "2a", 0.6636, 0, 0.4179], ["Ca", "2a", 0.002, 0, 0.2466], ["Ca", "2a", 0.0025, 0, 0.5072], ["Ca", "2a", 0.3271, 0, 0.8269], ["Ca", "2a", 0.3293, 0, 0.0865], ["Ca", "2a", 0.3352, 0, 0.5852], ["Ca", "2a", 0.6717, 0, 0.17], ["Ca", "2a", 0.6719, 0, 0.6656], ["Ca", "2a", 0.679, 0, 0.9188]], "relaxed_in": "r²SCAN", "starting_structure": "a calculated one from the Alexandria database"}, "ground_state": {"method": "r²SCAN", "program": "our DFT code", "energy_above_hull_meV_per_atom": 30, "magnetic_order": "none", "kind_of_order_is_decided_in_this_method": false}, "notes_on_the_results": {"notes": ["The density has maxima away from the nuclei, whose 0.36 electrons per formula unit belong to no atom.", "The remaining notes are on the crystal's structure and ground state.", "A rougher run with a net moment of 2 μB held in the primitive cell lay 15.7 meV per atom lower, so a state with moments probably lies lower."]}, "run_times": {"this_property": ["Our DFT code, r²SCAN single point with Bader charges (12 atoms, 144 k-points): 25 s on 16 vCPUs (AMD EPYC)."]}}